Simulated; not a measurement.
{"formula": "Tl4CdV5O15Cl", "space_group": "P4", "property": "dielectric response", "method": {"name": "r²SCAN perturbation theory, at 0 K", "program": "dft", "known_error": "In our tests against measurements, in r²SCAN, electronic permittivities under 5, in transition metals' compounds, were typically 10% off (4 crystals), and static ones under 20 were 4% off (85, mostly measured at room temperature)."}, "notes": ["The indices and the reflectance, at normal incidence, hold well below the gap and above the vibrations, and the polarisability is by Clausius and Mossotti's relation. A single permittivity is a mean over directions, and the single index and the reflectance follow from the mean electronic permittivity. The principal indices are listed lowest first, and the birefringence is their spread.", "Tensors have x along a and y in the plane of a and b, and a Born tensor is that of the atom at its site's listed position, with a row for each direction of the field. An element's sites are numbered in the structure's order.", "The listed frequencies are harmonic, at Γ and transverse, with each degenerate set given once. Stability away from Γ wasn't calculated.", "The static permittivity is for a cell that keeps its shape, so it leaves out any part from a piezoelectric strain.", "The values leave out spin–orbit coupling.", "The remaining notes are on the crystal's structure and ground state.", "In our tests on thirteen oxides of pentavalent V, the gap in r²SCAN was from 13% narrower than the measured one to 30% wider, and more often wider."], "values": {"static_permittivity": 19.5, "electronic_permittivity": 4.14, "ionic_permittivity": 15.4, "refractive_index": 2.04, "principal_refractive_indices": [1.955, 2.075, 2.075], "birefringence": 0.12, "reflectance_below_the_gap": 0.116, "electronic_polarisability_Å3_per_formula_unit": 55.9, "static_permittivity_tensor": [[23.8, 0, 0], [0, 23.8, 0], [0, 0, 11.0]], "electronic_permittivity_tensor": [[4.31, 0, 0], [0, 4.31, 0], [0, 0, 3.82]], "born_charges_e": [{"site": "Tl", "mean": 1.81, "tensor": [[1.7, -0.35, -0.13], [-0.25, 1.91, -0.04], [0.04, 0.17, 1.83]]}, {"site": "Cd", "mean": 2.92, "tensor": [[3.09, 0.22, 0], [-0.22, 3.09, 0], [0, 0, 2.58]]}, {"site": "V1", "mean": 6.03, "tensor": [[7.84, 0.04, 0], [-0.04, 7.84, 0], [0, 0, 2.42]]}, {"site": "V2", "mean": 4.1, "tensor": [[4.96, 0.05, 0.19], [0, 3.72, -0.08], [-0.15, 0.43, 3.62]]}, {"site": "O1", "mean": -0.98, "tensor": [[-0.64, -0.02, 0], [0.02, -0.64, 0], [0, 0, -1.66]]}, {"site": "O2", "mean": -2.46, "tensor": [[-3.89, -2.42, 0], [-1.9, -2.37, 0], [0, 0, -1.13]]}, {"site": "O3", "mean": -2.04, "tensor": [[-1.37, 0.47, 0.05], [0.42, -3.18, -0.98], [-0.11, -1.1, -1.58]]}, {"site": "O4", "mean": -1.61, "tensor": [[-0.98, -0.2, -0.16], [-0.2, -0.95, 0.2], [0.07, 0.17, -2.9]]}, {"site": "O5", "mean": -2.65, "tensor": [[-5.38, 1.42, -0.05], [1.26, -1.72, 0.15], [-0.14, 0.2, -0.85]]}, {"site": "Cl", "mean": -1.48, "tensor": [[-1.44, -0.06, 0], [0.06, -1.44, 0], [0, 0, -1.56]]}], "infrared_active_frequencies_cm-1": [26, 30, 40, 45, 46, 48, 58, 67, 75, 85, 92, 93, 118, 129, 135, 183, 193, 199, 213, 223, 252, 313, 316, 339, 347, 348, 358, 364, 444, 467, 510, 693, 822, 882, 910, 934, 940, 949, 1044], "permittivity_that_each_adds": [5.23, 0.0, 0.04, 2.02, 0.02, 0.36, 0.18, 0.05, 1.12, 0.63, 0.15, 1.56, 0.05, 0.13, 0.25, 0.44, 0.0, 0.03, 0.03, 0.2, 0.19, 0.54, 0.01, 0.11, 0.0, 0.0, 0.02, 0.32, 0.5, 0.04, 0.01, 0.68, 0.28, 0.02, 0.1, 0.0, 0.0, 0.05, 0.01], "other_optical_frequencies_cm-1": [23, 45, 53, 84, 94, 145, 234, 246, 311, 339, 392, 399, 518, 702, 867, 945], "highest_polar_longitudinal_frequency_cm-1": 1055}, "structure": {"cell": {"a": 9.127, "c": 5.489}, "sites": [["Tl", "4d", 0.163, 0.3167, 0], ["Cd", "1a", 0, 0, 0.5828], ["V", "1b", 0.5, 0.5, 0.541], ["V", "4d", 0.1431, 0.6199, 0.5216], ["O", "1b", 0.5, 0.5, 0.2533], ["O", "2c", 0, 0.5, 0.6265], ["O", "4d", 0.1168, 0.7874, 0.6409], ["O", "4d", 0.1425, 0.6278, 0.224], ["O", "4d", 0.3092, 0.5516, 0.6317], ["Cl", "1a", 0, 0, 0.1105]], "relaxed_in": "r²SCAN", "starting_structure": "a measured one from the Crystallography Open Database"}, "ground_state": {"method": "r²SCAN", "program": "dft", "energy_above_hull_meV_per_atom": 0, "magnetic_order": "none"}, "notes_on_the_results": {"notes": ["Of the 15.4 that the ions add to the mean permittivity, 5.23 comes from the vibration at 26 cm⁻¹ (kinetic energy 75% Tl and 14% O), 2.02 from that at 45 cm⁻¹ (63% Tl, 15% V and 15% O) and 1.56 from that at 93 cm⁻¹ (52% Cl, 24% O and 20% V). The polar vibrations' mean frequency, weighted by what each adds and taken over inverse squares, is 40 cm⁻¹.", "The lowest optical vibration's kinetic energy is 99% Tl, and the highest one's 76% O and 24% V."]}, "run_times": {"this_property": ["r²SCAN DFPT Γ-point phonons, permittivity and Born charges with their ground state (26 atoms, 45 k-points, further k-points of its own for the field's response): 2.6 min on 16 vCPUs (Intel Xeon)."]}}